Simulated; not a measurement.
{"formula": "Cu5V2O10", "space_group": "P2_1/c", "property": "surface energy and band edges", "of": {"face": "(0 0 1)", "termination": "Cu, with 2 O at 0.10 Å, CuO at 1.03 Å and CuVO at 1.33 Å beneath it as cut"}, "method": {"name": "r²SCAN on a slab, with HSE06 for the band edges that are marked so", "program": "dft", "known_error": "Magnets with a gap are untested, and on ten faces of other crystals ionisation energies were on average 0.8 eV too low in r²SCAN and 0.4 eV off in HSE06, and up to 1.7 and 1.1 too low."}, "notes": ["The slab was started in the crystal's magnetic order, and no other was tried at the face.", "The moments are sizes, for each element's outermost atoms, however deep those lie. Each is within a sphere whose radius is about 0.4 of its atom's shortest bond, so a change in that bond at the face changes the value by that alone.", "The cut breaks 7.7 Cu–O (1.92 to 2.02 Å) bonds per nm², for the two new faces together.", "The slab's atoms weren't shaken in DFT, so any distortion that orders the orbitals at the face may have been missed. In our tests with a U on six faces whose ions have a choice of orbitals, shaking lowered two surface energies, by 12 and 23%.", "The slab is bare and stoichiometric. A learned potential (PET-OMat) chose its cut and starting positions, from which r²SCAN relaxed it, with its middle held. A reconstruction may have been missed.", "The remaining notes are on the crystal's structure and ground state.", "r²SCAN can choose the wrong magnetic order, or give one to a crystal that really has none."], "caution": "Some of these results are doubtful; see the notes after them.", "structure": {"cell": {"a": 8.376, "b": 6.183, "c": 16.195, "beta": 108.29}, "sites": [["Cu", "4e", 0.0245, 0.0704, 0.0875], ["Cu", "4e", 0.0609, 0.576, 0.1033], ["Cu", "4e", 0.159, 0.1333, 0.7812], ["Cu", "4e", 0.2696, 0.2339, 0.9806], ["Cu", "4e", 0.3688, 0.1991, 0.6727], ["V", "4e", 0.2164, 0.669, 0.8309], ["V", "4e", 0.4358, 0.6865, 0.6066], ["O", "4e", 0.0382, 0.1926, 0.9743], ["O", "4e", 0.0737, 0.6544, 0.7277], ["O", "4e", 0.1317, 0.1991, 0.6604], ["O", "4e", 0.1716, 0.0465, 0.3919], ["O", "4e", 0.1878, 0.5797, 0.3744], ["O", "4e", 0.2928, 0.6198, 0.1133], ["O", "4e", 0.3328, 0.0649, 0.0855], ["O", "4e", 0.3962, 0.1594, 0.7978], ["O", "4e", 0.4055, 0.6502, 0.8199], ["O", "4e", 0.4901, 0.2473, 0.4739]], "relaxed_in": "r²SCAN", "starting_structure": "a measured one from the Crystallography Open Database", "slab": {"atoms": 136, "thickness_A": 30.8, "surface_cell": {"a": 6.18, "b": 8.38, "gamma": 90.0}}}, "values": {"surface_energy_J_per_m2": 0.39, "ionisation_energy_eV": 6.24, "electron_affinity_eV": 5.48, "ionisation_energy_hse06_eV": 7.37, "electron_affinity_hse06_eV": 4.44, "gap_at_face_eV": 0.76, "tensile_surface_stress_averaged_over_directions_N_per_m": 0.2, "outer_atoms_move_out_from_slab_middle_A": {"Cu": -0.28}, "moment_within_spheres_of_topmost_atoms_μB": {"Cu": 0.58}, "their_moment_within_spheres_in_the_crystal_μB": {"Cu": 0.62}}, "ground_state": {"method": "r²SCAN", "program": "dft", "energy_above_hull_meV_per_atom": 14, "magnetic_order": "ferrimagnetic"}, "notes_on_the_results": {"notes": ["Those differ slightly, which adds to the error of any difference between the runs, and can by itself fail a check.", "The remaining notes are on the crystal's structure and ground state.", "Without a U, the gap in r²SCAN of a compound with moments on an open d shell can be several times too narrow."]}, "run_times": {"this_property": ["The learned potential PET-OMat, first guess at the structure, which DFT may not use (68 atoms): 18 s on 4 vCPUs (Intel Xeon).", "The learned potential PET-OMat, screening and relaxations of candidate slabs, 6 runs: from 11 s (at most 96 atoms) to 17 min (at most 187 atoms, 6 faces) on 16 vCPUs (AMD EPYC), summing to 36 min.", "r²SCAN relaxation in a fixed cell, 6 runs (spin-polarised, cell with vacuum): from 1.8 min (68 atoms, 12 k-points, 7 steps) to 14 min (204 atoms, 8 k-points, 7 steps) on 16 vCPUs (AMD EPYC), summing to 45 min.", "r²SCAN relaxation in a fixed cell (204 atoms, 8 k-points, spin-polarised, cell with vacuum, 6 steps): 8.3 min on 32 vCPUs (AMD EPYC).", "r²SCAN single point, 12 runs (spin-polarised): from 29 s (68 atoms, 6 k-points, cell with vacuum) to 12 min (204 atoms, 10 k-points, cell with vacuum) on 16 vCPUs (AMD EPYC), summing to 56 min.", "r²SCAN single point with band energies, 6 runs (spin-polarised): from 20 s (68 atoms, 9 k-points, bands at 1 k-point) to 20 min (204 atoms, 10 k-points, bands at 10 k-points, cell with vacuum) on 16 vCPUs (AMD EPYC), summing to 57 min.", "HSE06 single point with band energies (68 atoms, 6 k-points, bands at 3 k-points, spin-polarised): 2.3 min on 32 vCPUs (AMD EPYC).", "HSE06 single point (68 atoms, 6 k-points, spin-polarised, cell with vacuum): 6.0 min on 16 vCPUs (AMD EPYC).", "r²SCAN relaxation in a fixed cell (136 atoms, 8 k-points, spin-polarised, cell with vacuum, 8 steps): 2.0 h on 32 vCPUs (AMD EPYC).", "Together these used 124 vCPU-hours.", "These runs were for 4 cuts of its faces together."]}}